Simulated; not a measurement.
{"defect": "a vacancy of O", "passivant": "2 F", "place": "0.8 Å into the amorphous SiO₂ from interface 1, amorphous HfO₂ under amorphous SiO₂", "stack": "amorphous HfO₂ on amorphous SiO₂", "series": ["the passivants of one O vacancy (at O83, a vacancy of O) in a stack of amorphous HfO₂ on amorphous SiO₂, by the passivant", "2 F at the O vacancy of amorphous SiO₂ in a stack of amorphous HfO₂ on amorphous SiO₂, by its depth at interface 1, amorphous HfO₂ under amorphous SiO₂"], "model": "The clean cell has 225 atoms and is 11.0 × 11.0 Å in the plane. It repeats 12 Å of amorphous HfO₂ and 12 Å of amorphous SiO₂, with no vacuum. The periodic stack has 12 Å of amorphous HfO₂ and 12 Å of amorphous SiO₂, with two abrupt interfaces and no hydrogen. Both glasses were melted and quenched together, with walls to keep their cations from mixing, on the learned potential NEP89, and then annealed on the learned potential PET-MAD, while a restraint kept the layers from polarising along the normal. This one was chosen from 12 that r²SCAN relaxed, by their energies, gaps, built-in fields and odd coordinations. r²SCAN aged it by keeping whichever of 441 local disturbances lowered it, and relaxed its atoms and its period at a fixed area. It is one model of many possible local structures.", "method": "Plane-wave PAW DFT in our DFT code, with waves that fade out about a cutoff of 510 eV and end at 561, the one k-point (¼, ¼, ¼) and 0.01 eV of Gaussian smearing. The meta-GGA r²SCAN and the screened hybrid HSE06 each relaxed all the atoms, at a fixed lattice. The learned potential PET-MAD, which knows no charge, relaxed 52 starts of the bare defect and 58 with the passivant, and proposed their forms. Rough neutral single points, and then the relaxed states' orbitals, suggested which charges could be stable with the Fermi level between about -0.8 and 6.7 eV on HSE06's scale below. No charge past ±4 was tried, nor past ±2 in a cell that differs from the clean one only by an O atom or an added H. r²SCAN relaxed the likeliest forms, and any that were built by rule, with the charge +2, +1 or 0 when bare and +4, +3, +2, +1 or 0 with the passivant. In each charge that the bare defect or the passivated one held, it also relaxed any new form among the lowest two that another learned potential found from those forms and 32 or more distortions. For the bare and the passivated defect that search had two rounds, whose starts and forms are counted together, repeats included. The second had more and other distortions, and handed up to twice as many forms to r²SCAN. HSE06 relaxed the lowest of them, and further starts. Each charge's lowest state was then solved again with a free spin and a search for lower electronic states. A charge counts only if it stays at the defect, and its periodic images are removed by this study's own solution of Komsa and Pasquarello's model for layered dielectrics. The single points are only of the charges that HSE06 holds. So small a cell can't show a shallow level. A layer's band edges are calculated apart, in the same functional on a k-mesh, and lined up by the potential at its inner atoms. They are the bulk material's, and lack a thin layer's confinement, though a monolayer's are those of the lone sheet. A crystal's have r²SCAN's shift from spin–orbit coupling, which nothing else has, and a glass's lie in the tails of its bands. No energy has vibrations or temperature.", "known_errors": "Against 10 measured activation energies of H₂'s reaction with dangling bonds and of the H's loss, with zero-point terms, HSE06 was 0.35 eV off on average (16% of their size). That missed our marks, but beat predicting no change between like cases. The others' mean misses were: HISS 0.36 eV (17%), r²SCAN 0.39 eV (18%). At the Si and Ge of a channel, its barriers counted from H₂ in the gas were on average 0.33 eV too low (21%), and its energies to free an H atom 0.48 eV too high (18%). Some of the measured barriers count from H₂ dissolved in the oxide, which could move that first error by 0.1 eV (6%) either way. Those are all in Si, SiGe, SiC or SiO₂, and no other material's, passivant's or step's energy was checked. r²SCAN's anharmonic X–H stretches were on average 2.6% from 12 measured ones, some of them on free surfaces. That failed our check, as it did no better between like cases than predicting no change. Against 10 measured levels of dangling bonds at Si and SiC under SiO₂, HSE06 was 0.58 eV off on average (28% of the gap). That failed our check, as it did no better between like cases than predicting no change. On Si its +1/0 levels were on average 0.31 eV too low (28%), and its 0/−1 levels 0.13 eV too high (12%). On SiC those of a C adatom over a second-layer C, which may not be the measured centre, were 2.01 eV too high (62%). Against 46 measured levels of main-group defects in bulk crystals, placed in the middle of such stacks' channels, HSE06 gave a value for 43, and was 0.13 eV off on average (7% of the gap). That missed our marks, but beat predicting no change between like cases. Against 24 measured levels of transition metals placed likewise, HSE06 was 0.18 eV off on average (13% of the gap). That passed our check. Against 9 measured levels in insulators, which are less surely assigned, HSE06 gave a value for 7, and was 0.54 eV off on average (8% of the insulator's calculated gap), mostly too low. That missed our marks, but beat predicting no change between like cases. Against 36 measured valence offsets at insulators, HSE06 was 0.73 eV off on average (36% of their size), mostly too low. That missed our marks, but beat predicting no change between like cases. HSE06's isotropic hyperfine couplings were a median of 22% from 9 measured ones. That missed our marks, but beat predicting no change between like cases. This stack's HSE06 barrier for holes from amorphous HfO₂ into amorphous SiO₂, as a mean over its interfaces, is 0.37 eV (36%) under the median of 2 laboratories' measurements. A 4×4 k-mesh moved r²SCAN's formation energies of seven defects by up to 0.03 eV (about 1%) in a stack on Si that is 12 Å wide, and a Si vacancy's by 0.18 eV (about 5%) in one of 11 Å. The search for forms had one round unless the method says two, and it can miss a lower one, above all in a glass. After one round, a harder search put some charge over 0.1 eV lower in r²SCAN in 18 of 70 random defects, by 0.55 eV on average (19% of those formation energies) and up to 1.3. After two, a third round did so in 8 of 50 others, by 0.47 eV on average (23% of those formation energies) and up to 1.0. A state with fewer than two unpaired electrons had our DFT code's light search for lower electronic states, and its standard one lowered none of 180 such states. In 139 defects, VASP's r²SCAN levels on the same structures differed by 0.02 eV on average (0.8% of the first layer's HSE06 gap). In 73 cases drawn at random, a wider search from another seed found a passivated form over 0.1 eV lower in r²SCAN for 21, by up to 3.44 eV (74% of its binding energy). In 69 cases, VASP's r²SCAN binding energy on the same structures differed by 0.03 eV on average (0.5%).", "notes": ["The lone interstitial: In HSE06's charge −1 it brings the new bond Si140–F226. Charge +1 is lower in part of the gap, with holes in a new bond between two of the stack's anions beside the F.", "Bare: In r²SCAN charge +2 lies 1.98 eV lower, by its relaxation alone, once the defect has moved to a site nearby, which isn't counted here.", "Bare: The defect may have further levels in its own layer's wider gap, since a charge whose orbital lies in the bands of amorphous HfO₂ can't be kept on it here.", "With the passivant: Other charges were tried only in r²SCAN, which gave none that HSE06 took up. This cell can't show a shallow level.", "With the passivant: The defect may have further levels in its own layer's wider gap, since a charge whose orbital lies in the bands of amorphous HfO₂ can't be kept on it here."], "conventions": "Edges, levels and orbitals count from each functional's own valence edge of amorphous HfO₂, where that layer comes nearest to the bare defect, though a lone interstitial inside that layer counts from the edge at its own place. A built-in field makes that edge vary with depth, which moves any energy that changes the charge. A binding energy is what it takes to remove the passivant, and a reaction energy is negative where passivation gives energy off. An energy at an edge or at mid-gap has the Fermi level there in amorphous HfO₂, and each defect in its lowest held charge. Atoms keep their numbers in the clean stack, added ones follow those, and z runs across the layers. Each near atom is at its periodic image nearest the defect, so a bond may cross the cell's edge. An IAO charge is an atom's charge in our DFT code's intrinsic atomic orbitals.", "band_edges_eV": {"HSE06": {"amorphous HfO₂": {"valence": 0.0, "conduction": 5.55}, "amorphous SiO₂": {"valence": -0.83, "conduction": 6.65}}, "HISS": {"amorphous HfO₂": {"valence": 0.0, "conduction": 6.36}, "amorphous SiO₂": {"valence": -0.93, "conduction": 7.61}}, "TASK": {"amorphous HfO₂": {"valence": 0.0, "conduction": 5.32}, "amorphous SiO₂": {"valence": -0.84, "conduction": 7.66}}, "r²SCAN": {"amorphous HfO₂": {"valence": 0.0, "conduction": 4.44}, "amorphous SiO₂": {"valence": -0.74, "conduction": 5.62}}}, "binding_energy_eV": {"against 2 free F atoms": {"with both in charge 0": {"HSE06": 8.83, "HISS": 9.14, "r²SCAN": 9.49}, "at the valence edge": {"HSE06": 4.9, "HISS": 4.11, "r²SCAN": 7.11}, "at mid-gap": {"HSE06": 8.83, "HISS": 9.14, "r²SCAN": 9.49}, "at the conduction edge": {"HSE06": 8.83, "HISS": 9.14, "r²SCAN": 9.49}}, "against 2 separate atoms of interstitial F, as found at one place 4.8 Å into the amorphous SiO₂": {"at the valence edge, with that as the fluoride ion": {"HSE06": 6.13, "r²SCAN": 6.2}, "at mid-gap, with that as the fluoride ion": {"HSE06": 4.51, "r²SCAN": 4.13}, "at the valence edge, with that in its lowest charge, which in HSE06 is +1": {"r²SCAN": 4.05}}}, "reaction_energy_at_mid-gap_eV": {"exchanging atoms with F₂ molecules": {"HSE06": -7.28, "HISS": -7.84, "r²SCAN": -7.78}, "from 2 HF, giving off H₂": {"HSE06": -1.47, "HISS": -1.76, "r²SCAN": -2.14}}, "effect on the gap of amorphous HfO₂": {"bare, it has a deep level in the gap; with the passivant, it is neutral across the gap": ["HSE06", "HISS", "r²SCAN"]}, "lowest_held_charges_as_the_Fermi_level_rises_through_that_gap": {"bare": {"HSE06": ["+2", "0"], "HISS": ["+2", "0"], "TASK": ["+2", "0"], "r²SCAN": ["+2", "0"]}, "passivated": {"HSE06": ["0"], "HISS": ["0"], "r²SCAN": ["0"]}}, "charge_transition_levels_eV": {"bare": {"+2/+1, which are never the lowest together in HSE06": {"HSE06": 2.48, "HISS": 2.98, "TASK": 1.91, "r²SCAN": 1.62}, "+2/0": {"HSE06": 1.97, "HISS": 2.51, "TASK": 1.26, "r²SCAN": 1.19}, "+1/0, which are never the lowest together in HSE06": {"HSE06": 1.45, "HISS": 2.05, "TASK": 0.6, "r²SCAN": 0.76}}, "passivated": "No deep level was found."}, "agreement_of_the_functionals": {"spread_of_the_binding_energy_at_mid-gap": "0.66 eV, or 7% of HSE06's binding energy", "all_give_the_reaction_with_the_elements_one_sign": true, "all_give_one_effect_on_the_gap": true}, "bare_at_mid-gap_in_HSE06": [{"charge": "0", "net_spin_moment_mu_B": 0, "atoms": [{"atom": "Si131", "bonds_angstrom": {"O71": 1.634, "O76": 1.636, "O61": 1.637, "Si134": 2.284}, "bond_angles_degrees": [103.8, 107.8, 108.9, 110.4, 112.8, 112.9], "iao_charge": 1.33, "iao_charge_in_the_clean_stack": 1.78}, {"atom": "Si134", "bonds_angstrom": {"O95": 1.625, "O58": 1.634, "O196": 1.639, "Si131": 2.284}, "bond_angles_degrees": [97.4, 98.9, 103.9, 106.5, 126.1, 126.5], "iao_charge": 1.39, "iao_charge_in_the_clean_stack": 1.82}, {"atom": "Hf23", "bonds_angstrom": {"O161": 1.968, "O47": 2.009, "O77": 2.035, "O193": 2.107, "O180": 2.2, "O71": 2.349}, "iao_charge": 1.61, "iao_charge_in_the_clean_stack": 1.61}], "distances_across_the_defect_angstrom": {"Si131–Si134": 2.28, "Si131–Hf23": 3.4, "Si134–Hf23": 3.57}, "new_bonds_angstrom": {"Hf23–O71": 2.35, "Si131–Si134": 2.28}, "largest_move_of_a_host_atom_angstrom": {"within 5 Å": 1.14, "beyond": 0.17}, "localised_orbitals": [{"eV": 0.45, "spin": "both", "filling": 1.0, "share_on_the_near_atoms": 0.89, "largest_shares": {"Si131": 0.23, "Si134": 0.21, "O196": 0.11, "O95": 0.1}}], "included_correction_for_periodic_images_eV": 0.0}], "passivated_in_HSE06": [{"charge": "0", "net_spin_moment_mu_B": 0, "atoms": [{"atom": "F226", "bonds_angstrom": {"Si131": 1.627, "Hf23": 2.248}, "bond_angles_degrees": [139.4], "iao_charge": -0.48}, {"atom": "F227", "bonds_angstrom": {"Si134": 1.576}, "iao_charge": -0.53}, {"atom": "Si131", "bonds_angstrom": {"O71": 1.585, "O61": 1.592, "O76": 1.602, "F226": 1.627}, "bond_angles_degrees": [100.1, 103.0, 106.4, 109.6, 114.8, 120.5], "iao_charge": 1.82, "iao_charge_in_the_clean_stack": 1.78}, {"atom": "Si134", "bonds_angstrom": {"F227": 1.576, "O95": 1.608, "O196": 1.62, "O58": 1.643}, "bond_angles_degrees": [96.5, 100.8, 106.6, 113.8, 116.2, 120.4], "iao_charge": 1.85, "iao_charge_in_the_clean_stack": 1.82}, {"atom": "Hf23", "bonds_angstrom": {"O161": 1.978, "O77": 1.995, "O47": 2.113, "O193": 2.156, "F226": 2.248, "O180": 2.265, "O58": 2.361}, "iao_charge": 1.62, "iao_charge_in_the_clean_stack": 1.61}], "distances_across_the_defect_angstrom": {"Si134–Hf23": 3.56, "Si131–Si134": 3.58, "Si131–Hf23": 3.64}, "new_bonds_angstrom": {"Hf23–O58": 2.36, "Hf23–F226": 2.25, "Si131–F226": 1.63, "Si134–F227": 1.58}, "largest_move_of_a_host_atom_angstrom": {"within 5 Å": 0.64, "beyond": 0.31}, "included_correction_for_periodic_images_eV": 0.0, "near_atoms_angstrom": {"Si134": [-0.62, 0.3, 0.78], "F226": [0.78, -0.8, -0.97], "O58": [-0.95, 0.95, -0.69], "O196": [0.85, 0.68, 1.35], "O95": [-1.09, -1.24, 0.72], "F227": [-1.52, 1.28, 1.62], "Hf23": [0.41, 0.7, -2.6], "Si131": [1.9, -1.89, -0.53], "O161": [1.09, 2.23, -1.55], "O180": [-1.53, -0.47, -2.46], "O76": [2.89, -1.03, 0.39], "Si155": [1.26, 2.16, 1.99], "O61": [1.15, -2.97, 0.36], "O71": [2.48, -2.28, -1.95], "O47": [2.47, 0.54, -3.01], "O193": [0.38, -3.87], "O182": [0.27, 2.43, 3.23], "O51": [-3.66, 0.5, 2.29], "O77": [-0.5, 1.8, -4.0], "Si129": [-4.32, 0.73, 0.85], "O168": [-1.83, 1.08, 4.21], "Si139": [-3.29, 1.34, 3.61], "O217": [-3.32, 2.91, 3.31]}}], "higher_forms_with_the_passivant": {"charge 0": {"r²SCAN": [{"eV_higher": 0.08, "net_spin_moment_mu_B": 0, "new_bonds_angstrom": {"Hf23–O58": 2.44, "Hf23–F226": 2.23, "Si131–F226": 1.64, "Si134–F227": 1.56}}, {"eV_higher": 0.3, "net_spin_moment_mu_B": 0, "new_bonds_angstrom": {"Hf1–F227": 2.27, "Hf23–F227": 2.04, "Hf33–F227": 2.7, "Si131–F226": 1.72, "Si134–F226": 1.78}, "broken_bonds_angstrom": {"Hf35–O43": 2.99}}, {"eV_higher": 0.44, "net_spin_moment_mu_B": 0, "new_bonds_angstrom": {"Hf8–O71": 2.47, "Hf9–O100": 2.3, "Hf14–O50": 2.27, "Hf23–F226": 2.25, "Hf39–O105": 2.33, "Si131–F227": 1.6, "Si134–F226": 1.65}, "broken_bonds_angstrom": {"Hf9–O204": 3.09, "Hf11–O69": 3.28, "Hf20–O50": 3.1, "Hf28–O89": 3.17}}, {"eV_higher": 1.83, "net_spin_moment_mu_B": 0, "new_bonds_angstrom": {"Hf23–O58": 2.09, "Hf23–F226": 2.21, "O111–Si134": 1.8, "Si131–F226": 1.61, "Si134–F227": 1.57}, "broken_bonds_angstrom": {"O58–Si134": 2.83}}]}}, "charges_tried_and_not_held_with_the_passivant": {"r²SCAN": {"+4": "a hole lay in the stack's own filled states, wholly or in part", "+3": "a hole lay in the stack's own filled states, wholly or in part", "+2": "the charge or a change of bonds went elsewhere in the stack"}}, "run_times": ["r²SCAN relaxation in our DFT code, 52 runs (224 to 226 atoms): 109 to 1,213 s each on 16 vCPUs (AMD EPYC, Intel Xeon, Intel Xeon 6975P-C).", "search of the defect's forms with the learned potential PET-MAD, 6 runs (224 to 226 atoms): 194 to 446 s each on 16 vCPUs (AMD EPYC, Intel Xeon).", "r²SCAN single point with a search for lower states in our DFT code, 9 runs (224 to 226 atoms): 203 to 1,268 s each on 16 vCPUs (AMD EPYC, AMD EPYC 9755, Intel Xeon, Intel Xeon 6975P-C).", "r²SCAN rough single points on the proposed forms in our DFT code, 11 runs (224 to 226 atoms): 56 to 511 s each on 16 vCPUs (AMD EPYC, AMD EPYC 9755, Intel Xeon, Intel Xeon 6975P-C).", "relaxations with a learned potential, and not DFT, 14 runs (224 to 226 atoms): 4 to 20 s each on one shared H100.", "HSE06 relaxation in our DFT code, 6 runs (224 to 226 atoms): 378 to 1,283 s each on 16 vCPUs (AMD EPYC, Intel Xeon 6975P-C, Intel Xeon Platinum 8488C).", "HSE06 single point with a search for lower states in our DFT code, 3 runs (225 to 226 atoms): 48 to 57 s each on one H200.", "HSE06 relaxation in our DFT code, 2 runs (224 atoms): 755 to 1,689 s each on 32 vCPUs (AMD EPYC, Intel Xeon).", "HSE06 single point with a search for lower states in our DFT code, 3 runs (224 atoms): 770 to 2,777 s each on 32 vCPUs (AMD EPYC, Intel Xeon).", "HISS single point with a search for lower states in our DFT code, 3 runs (224 atoms): 893 to 1,187 s each on 32 vCPUs (AMD EPYC).", "HISS single point with a search for lower states in our DFT code (225 atoms): 75 s on one H200.", "TASK single point with a search for lower states in our DFT code, 4 runs (224 to 225 atoms): 191 to 434 s each on 16 vCPUs (AMD EPYC, Intel Xeon, Intel Xeon 6975P-C).", "r²SCAN relaxation in our DFT code, 20 runs (225 to 226 atoms): 13 to 40 s each on one H100.", "r²SCAN single point with a search for lower states in our DFT code (226 atoms): 15 s on one H100.", "HSE06 relaxation in our DFT code (226 atoms): 20 s on one H100.", "HSE06 single point with a search for lower states in our DFT code, 2 runs (226 atoms): 49 to 73 s each on one H100.", "HISS single point with a search for lower states in our DFT code (226 atoms): 65 s on one H100.", "HSE06 relaxation in our DFT code (226 atoms): 88 s on one H200."]}